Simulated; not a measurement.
{"formula": "Au2O3", "space_group": "Fdd2", "property": "point defect", "of": {"defect": "Fe on Au's site"}, "method": {"name": "HSE06 supercell at one k-point, with the atoms held where r²SCAN left them after a search in PBEsol, and corrected for its size", "program": "VASP 6.6.1, with our DFT code for the band gap and the permittivities, and pydefect 0.10.1 for the correction", "known_error": "Twelve levels of V to Ni in five semiconductors, none an oxide or halide, lay 0.2 eV too near the valence band on average and up to 0.75."}, "notes": ["Charges from +1 to −3 were calculated, in a supercell of 80 atoms whose images lie 10.5 Å apart. There, at one mean-value k-point, away from Γ, VASP relaxed 25 defect structures with PBEsol, and then, with r²SCAN, the best at each charge that the defect held. A relaxation stops, often at its first step in the second functional, once it is predicted to gain under 4 meV more in the first or 8 meV in the second, and that gain is counted. One that runs out of steps may have up to 50 meV left. The size correction (after Kumagai and Oba) uses a static permittivity of 6.1 to 11.2 by axis.", "Where Fe has a partly filled d or f shell, its levels are less sure, since its structures and spins come from semilocal functionals, and a hybrid too can misplace such a shell.", "Only the nearest neighbours are listed, so longer bonds may be left out.", "The remaining notes are on the crystal's structure and ground state.", "In our tests on compounds of Rh, Ir, Pd, Pt or Au with oxygen or a halogen, the gap in r²SCAN was typically 30 to 50% narrower than HSE06's, which may itself be too wide."], "caution": "Some of these results are doubtful; see the notes after them.", "values": {"host_band_gap_eV": 2.52, "stable_charges": [1, 0], "transition_levels": [{"charges": "+1/0", "above_valence_band_eV": 0.32, "below_conduction_band_eV": 2.19}]}, "structure": {"cell": {"a": 10.539, "b": 12.871, "c": 3.907}, "sites": [["Au", "16b", 0.1168, 0.2045, 0], ["O", "8a", 0, 0, 0.0648], ["O", "16b", 0.0188, 0.3321, 0.1348]], "relaxed_in": "r²SCAN", "starting_structure": "a measured one from the Crystallography Open Database"}, "ground_state": {"method": "r²SCAN", "program": "our DFT code", "energy_above_hull_meV_per_atom": 0, "magnetic_order": "none"}, "notes_on_the_results": {"notes": ["VASP then ran HSE06 on three of the defect's structures and on the perfect cell, with the atoms held. Those are the states that were stable in r²SCAN or might become so, with any other spin that lay lowest in PBEsol but that neither of the two could hold, and the hybrid hasn't tested any other charge. The valence-band top is the perfect cell's highest level, moved by r²SCAN's step from its k-point to the true top, and the gap of 2.5 eV is HSE06's by our DFT code. These values leave out spin–orbit coupling, which narrows the ground state's gap by 0.02 eV.", "As the Fermi level rises through the gap, the defect's charge goes from +1 to 0. (+1/0) lies 0.32 eV above the valence-band top and 2.19 eV below the conduction-band bottom. No negative state was found to be stable in the gap.", "Counting from the valence-band top, the study from r²SCAN's energies, in the same gap, has (+1/0) at 1.03 eV.", "At a charge of 0, with five unpaired electrons and 86% of the atoms' spin on one Fe, it has 5 O at 1.86 to 2.24 Å, where Au had 4 O at 1.96 to 2.07 Å, and lies 0.5 Å off the site. At a charge of +1, with four unpaired electrons and 91% of the atoms' spin on one Fe, it has 4 O at 1.77 to 1.93 Å, where Au had 4 O at 1.96 to 2.07 Å, and lies 0.3 Å off the site.", "HSE06 often makes so wide a gap too narrow, by a few tenths of an eV or, in the widest, by over 2 eV, so levels may lie further from one edge or both than is given, and one just inside the true gap may be missed."]}, "run_times": {"this_property": ["Our DFT code, r²SCAN single point (10 atoms, 81 k-points): 7 s on 4 vCPUs (AMD EPYC).", "Our DFT code, HSE06 single point with band energies (10 atoms, 162 k-points, bands at 3 k-points): 98 s on 16 vCPUs (AMD EPYC).", "Our DFT code, r²SCAN single point with band energies (10 atoms, 192 k-points, bands at 4 k-points): 13 s on 4 vCPUs (AMD EPYC).", "Our DFT code, r²SCAN DFPT Γ-point phonons, permittivity and Born charges with their ground state (10 atoms, 160 k-points, further k-points of its own for the field's response): 37 s on 16 vCPUs (AMD EPYC).", "pydefect, finite-size charge corrections, 28 runs: 2 to 3 s each on 4 vCPUs, summing to 62 s.", "Its runs, timed or not, include those on the perfect crystal, and the semilocal search for the defect's structures."]}}